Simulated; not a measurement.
{"formula": "V5Se4S4", "space_group": "C2/m", "property": "a calculation that gave no result", "of": {"calculation": "a fit to the energies of spin orders", "settings": {"transition": "Curie"}}, "method": {"name": "a fit to the energies of spin orders, for the crystal as relaxed in r²SCAN", "program": "The DFT code for the ground state"}, "notes": ["The remaining notes are on the crystal's structure and ground state.", "r²SCAN can choose the wrong magnetic order, or give one to a crystal that really has none."], "caution": "The crystal's structure or ground state is in some doubt; see the notes after the results.", "structure": {"cell": {"a": 11.494, "b": 7.071, "c": 8.253, "beta": 133.52}, "sites": [["V", "2a", 0, 0, 0], ["V", "4h", 0, 0.2145, 0.5], ["V", "4i", 0.2441, 0, 0.9592], ["Se", "4i", 0.2235, 0, 0.6484], ["Se", "4i", 0.3058, 0, 0.3269], ["S", "8j", 0.0528, 0.2401, 0.8405]], "relaxed_in": "r²SCAN", "starting_structure": "a calculated one, made by putting other elements into a structure from the Materials Project or the Crystallography Open Database and relaxing it with the learned potential PET-OMat"}, "ground_state": {"method": "r²SCAN", "program": "dft", "energy_above_hull_meV_per_atom": 8, "magnetic_order": "ferromagnetic"}, "notes_on_the_results": {"notes": ["The calculation in r²SCAN gave no ordering temperature. The couplings were to be fitted to the energies of collinear orders. 14 runs were made, in cells of up to 26 atoms, of which 3 are left out, for moments that changed their sizes or directions. The k-meshes have 36 to 72 points. That leaves too few to fix the couplings, so there are no values. Spins that turn over or change size with their order don't follow a Heisenberg model.", "The remaining notes are on the crystal's structure and ground state.", "Calculated moments can open a gap as narrow as this crystal's in one that is really a metal, as r²SCAN's do in TaSe₂, though a real gap may also be wider."]}, "run_times": {"this_calculation": ["r²SCAN single point, 5 runs (13 atoms, 72 k-points, spin-polarised): 26 to 55 s each on 4 vCPUs (AMD EPYC), summing to 3.1 min.", "r²SCAN single point, 9 runs (spin-polarised): from 13 s (26 atoms, 36 k-points) to 34 s (26 atoms, 48 k-points) on 16 vCPUs (AMD EPYC), summing to 3.3 min.", "Together these used 66 vCPU-minutes."]}}